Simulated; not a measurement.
{"formula": "Cs2K4Zn2O5", "space_group": "C2/m", "property": "electric field gradients and quadrupole couplings", "method": {"name": "r²SCAN", "program": "dft", "known_error": "In our tests on 74 crystals, 83 quadrupole couplings of various elements lay typically 10% from the measured ones, and within 25% four times in five, though small ones can be far off."}, "notes": ["The gradients are for atoms at rest. Vzz is the tensor's principal value of largest size. A coupling is the size of eQVzz/h, for the isotope's tabulated quadrupole moment Q (Stone, IAEA, INDC(NDS)-0833, 2021). A site's number counts its element's sites in the structure's order.", "The remaining notes are on the crystal's structure and ground state.", "The gap of an oxide of Zn, Cd, In or tetravalent Sn in r²SCAN is often half the real one."], "caution": "Some of these results are doubtful; see the notes after them.", "values": {"sites": {"Cs": {"Vzz_1e21_V_per_m2": -10.2, "asymmetry": 0.61, "isotope": "133Cs", "quadrupole_coupling_size_MHz": 0.845, "highest_NQR_line_MHz": 0.174}, "K1": {"Vzz_1e21_V_per_m2": -1.71, "asymmetry": 0.62, "isotope": "39K", "quadrupole_coupling_size_MHz": 2.49, "highest_NQR_line_MHz": 1.32}, "K2": {"Vzz_1e21_V_per_m2": -2.35, "asymmetry": 0.83, "isotope": "39K", "quadrupole_coupling_size_MHz": 3.43, "highest_NQR_line_MHz": 1.9}, "Zn": {"Vzz_1e21_V_per_m2": 20.5, "asymmetry": 0.27, "Vzz_axis": "at 89° to its shortest bond (to O)", "isotope": "67Zn", "quadrupole_coupling_size_MHz": 60.4, "highest_NQR_line_MHz": 17.9}, "O1": {"Vzz_1e21_V_per_m2": 8.48, "asymmetry": 0.57, "isotope": "17O", "quadrupole_coupling_size_MHz": 5.25, "highest_NQR_line_MHz": 1.49}, "O2": {"Vzz_1e21_V_per_m2": 5.22, "asymmetry": 0.48, "isotope": "17O", "quadrupole_coupling_size_MHz": 3.23, "highest_NQR_line_MHz": 0.931}}}, "structure": {"cell": {"a": 6.947, "b": 11.492, "c": 6.847, "beta": 90.21}, "sites": [["Cs", "4i", 0.3287, 0, 0.3005], ["K", "4g", 0, 0.2316, 0], ["K", "4h", 0, 0.2245, 0.5], ["Zn", "4i", 0.2011, 0, 0.8071], ["O", "2a", 0, 0, 0], ["O", "8j", 0.2079, 0.3548, 0.2717]], "relaxed_in": "r²SCAN", "starting_structure": "a calculated one from the Open Quantum Materials Database"}, "ground_state": {"method": "r²SCAN", "program": "dft", "energy_above_hull_meV_per_atom": 0, "magnetic_order": "none"}, "notes_on_the_results": {"notes": ["Where the asymmetry is near 1, Vzz's sign and axis say little."]}, "run_times": {"this_property": ["r²SCAN single point with electric field gradients (13 atoms, 144 k-points): 38 s on 4 vCPUs (Intel Xeon)."]}}